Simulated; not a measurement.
{"formula": "Fe3Ru", "space_group": "Pmmn", "property": "orbital make-up of the electronic states", "method": {"name": "r²SCAN, with Löwdin's projections of the states", "program": "our DFT code", "known_error": "In our tests on 61 crystals, our DFT code and VASP agreed within 0.05 eV on a centre and 1 point on a share nine times in ten, but another choice of orbitals often changes a share by 10 to 60% of itself, and typically moves a centre by 0.1 eV, or by 0.3 for an early metal's d and 0.7 for a metal's p."}, "notes": ["Our DFT code projects the states on free atoms' orbitals, made orthogonal by Löwdin's method, and our own script averages over energy, so counts and shares are approximate.", "A shell's centre is the mean energy of the middle 80% of its filled states, over all its element's atoms, and its marks are the means around their 10% and 90% points. Its count includes its share of the bonds, so a formally empty shell has one too.", "Energies are from the Fermi level, and states are counted down to −12 eV. A shell may have gaps between its marks, so its centre is a mean and needn't be a level. Weight in a distant band can pull a mark far out, and the centre too.", "Densities of states are of both spins, and are converged to about 5%, except beside narrow peaks and in dips. Those at the Fermi level are averaged over about 0.1 eV, so beside a steep edge they take in its tail.", "The rest of the states lies in shells that aren't named, such as most elements' outer s, or in no orbital, as between the atoms. Most metals' empty p shells aren't projected on, so their neighbours' counts and shares take in part of that weight.", "The remaining notes are on the crystal's structure and ground state.", "r²SCAN puts the magnetic metals Cr, Fe and Co too low in energy beside many of their compounds, so one that has been made can seem unstable, most of all where that element is among its competing phases.", "r²SCAN can give a metal moments that are too large, or that the real one lacks, and can choose the wrong order."], "structure": {"origin_choice": 2, "cell": {"a": 4.276, "b": 5.005, "c": 4.665}, "sites": [["Fe", "2a", 0.25, 0.25, 0.163], ["Fe", "4e", 0.25, 0.0082, 0.6418], ["Ru", "2b", 0.25, 0.75, 0.1227]], "relaxed_in": "r²SCAN", "starting_structure": "a calculated one from the Alexandria database"}, "values": {"filled_shells": {"Fe 3d": {"electrons_per_atom": 6.7, "centre_eV": -3.07, "lower_mark_eV": -5.2, "upper_mark_eV": -1.0}, "Ru 4d": {"electrons_per_atom": 7.5, "centre_eV": -3.04, "lower_mark_eV": -5.3, "upper_mark_eV": -1.0}}, "states_at_the_fermi_level_per_eV_per_atom": 0.96, "mean_states_per_eV_per_atom_in_ranges_from_the_fermi_level": {"−1.5 to 0 eV": 0.94, "−0.3 to 0 eV": 0.81, "0 to 0.3 eV": 0.96, "0 to 1.5 eV": 1.07}, "shares_at_the_fermi_level_percent": {"Fe 3d": 57, "Ru 4d": 27, "the rest": 16}, "states_at_the_fermi_level_per_eV_per_atom_of_its_element": {"Fe 3d": 0.73, "Ru 4d": 1.03}}, "ground_state": {"method": "r²SCAN", "program": "our DFT code", "energy_above_hull_meV_per_atom": 150, "magnetic_order": "antiferromagnetic"}, "notes_on_the_results": {"notes": ["Within 1.5 eV of the Fermi level the density of states, per eV and atom and averaged over about 0.1 eV, is highest (1.47) at the lower end of that range. Within 1.5 eV of the Fermi level it is lowest (0.48) at −0.65 eV."]}, "run_times": {"this_property": ["Our DFT code, r²SCAN single point with density of states (16 atoms, 224 k-points, 1,365-point k-mesh for the density of states, spin-polarised): 44 s on 16 vCPUs (AMD EPYC)."]}}